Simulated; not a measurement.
{"formula": "W2O4(PO4)", "space_group": "P2_12_12_1", "property": "Bader charges", "method": {"name": "r²SCAN+U (U = 3 eV on W), with Bader's analysis of the density", "program": "our DFT code", "known_error": "In our tests on over 100 crystals, our DFT code's and VASP's mean charges of an element differed by 0.01 e in the median, and by about 0.3 e at most, in perchlorates, where our DFT code's match a calculation with all the electrons."}, "notes": ["Sites are numbered by element in the order of the structure's list, and are given only where an element's atoms differ by 0.05 e or more.", "A Bader charge is not an oxidation state: in a salt it's usually smaller, and in an alloy it also counts how the atoms share the space.", "Our own script averages the atoms' charges, and gives any maximum of the density on a bond between two like atoms of a non-metal or metalloid to those atoms.", "Electrons between the atoms, as in an electride, count as an atom's unless the density has a maximum there.", "The values leave out spin–orbit coupling.", "The remaining notes are on the crystal's structure and ground state.", "The magnetic orders were compared without spin–orbit coupling, which is strong on W, and can change which is lowest.", "r²SCAN+U can choose the wrong magnetic order, or give one to a crystal that really has none.", "A U can give moments to a compound with one d electron that really has none, as it does the metal SrVO₃, and VO₂, whose ions really pair."], "caution": "The crystal's structure or ground state is in some doubt; see the notes after the results.", "values": {"mean_charges_e": {"W": 3.16, "P": 3.93, "O": -1.28}, "charges_of_unlike_sites_e": {"W1": 3.1, "W2": 3.22, "O1": -1.09, "O2": -1.47, "O3": -1.09, "O4": -1.1, "O5": -1.48, "O6": -1.46, "O7": -1.47, "O8": -1.09}, "mean_basin_volumes_Å3": {"W": 9.0, "P": 2.7, "O": 15.4}}, "structure": {"cell": {"a": 5.296, "b": 6.606, "c": 17.438}, "sites": [["W", "4a", 0.2423, 0.0884, 0.4556], ["W", "4a", 0.2442, 0.7467, 0.6274], ["P", "4a", 0.2333, 0.4497, 0.312], ["O", "4a", 0.0233, 0.5617, 0.5874], ["O", "4a", 0.0235, 0.0529, 0.1789], ["O", "4a", 0.018, 0.9011, 0.4025], ["O", "4a", 0.0351, 0.7311, 0.0047], ["O", "4a", 0.052, 0.408, 0.8341], ["O", "4a", 0.2332, 0.6093, 0.7281], ["O", "4a", 0.2424, 0.2589, 0.3615], ["O", "4a", 0.2458, 0.9088, 0.5412]], "relaxed_in": "r²SCAN+U (U = 3 eV on W)", "starting_structure": "a measured one from the Crystallography Open Database"}, "ground_state": {"method": "r²SCAN+U", "program": "our DFT code", "energy_above_hull_meV_per_atom": 0, "magnetic_order": "ferromagnetic", "kind_of_order_is_decided_in_this_method": false}, "notes_on_the_results": {"notes": ["The basins leave out 5% of the cell, where the density is under 0.001 electrons per bohr³.", "The remaining notes are on the crystal's structure and ground state.", "The magnetic order is undecided, since the lowest states are too close to rank with confidence.", "The ground state's Fermi level lies about 1.1 eV above a gap of about 1.4 eV, with 4 electrons between them for every 44 atoms.", "The crystal comes out as a metal with its U, which suits insulators: a U favours moments, and an order of charges or orbitals that would open a gap can be missed."]}, "run_times": {"this_property": ["Our DFT code, r²SCAN+U single point with Bader charges (44 atoms, 168 k-points, spin-polarised): 4.3 min on 16 vCPUs (AMD EPYC)."]}}